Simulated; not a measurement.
{"material": "amorphous Si₆₁Bi₃₉ oxide", "nominal_atomic_percent": {"Bi": 13.9, "O": 64.35, "Si": 21.75}, "how_its_cells_were_made": "The learned potential PET-MAD-S 1.6 cooled 6 melts of about 101 atoms (starting temperature 3800 to 4200 K) at 84 to 91 K/ps, with its pressure corrected to DFT's, to 45% of their starting temperature, and then to 300 K in a few ps. VASP, in r²SCAN+rVV10 without spin, then relaxed each glass's atoms and volume at 0 K. Springs kept the hot anions from pairing. So fast a quench leaves more disorder than a real glass has, and the composition may really crystallise or unmix.", "cell": "Number 4 of 6. One cell's values scatter about the glass's.", "atoms_in_the_cell": {"Bi": 14, "O": 65, "Si": 22}, "structure": {"method": "A learned potential's quench, last relaxed in r²SCAN+rVV10 by our DFT code.", "cubic_cell_side_angstrom": 11.581, "positions_angstrom": {"Bi": [[3.12, 4.01, 3.84], [6.34, 8.85, 10.03], [2.49, 8.31, 7.74], [2.67, 0.07, 5.44], [5.49, 1.53, 2.17], [10.29, 8.75, 8.71], [9.83, 3.92, 0.63], [1.4, 6.2, 10.4], [6.48, 7.21, 2.54], [8.73, 10.79, 3.9], [11.24, 2.53, 4.71], [8.39, 4.33, 8.56], [9.67, 0.2, 10.54], [7.89, 7.63, 6.4]], "O": [[5.69, 7.53, 6.21], [11.11, 6.05, 0.01], [4.54, 9.65, 10.89], [3.27, 7.19, 5.21], [3.58, 6.84, 9.22], [7.13, 8.85, 0.39], [2.1, 3.11, 0.27], [9.16, 4.16, 3.36], [0.89, 7.74, 9.0], [7.2, 10.81, 9.91], [9.82, 2.2, 11.08], [0.44, 5.48, 6.71], [7.15, 10.03, 5.17], [1.69, 5.67, 3.56], [0.1, 0.7, 5.68], [5.16, 6.13, 3.82], [6.64, 11.32, 7.45], [1.33, 10.12, 6.2], [6.52, 0.91, 5.22], [1.71, 9.97, 1.14], [2.65, 1.17, 7.21], [0.84, 3.12, 7.94], [9.61, 8.22, 0.32], [7.34, 2.43, 2.51], [4.43, 2.49, 10.55], [10.48, 4.73, 8.73], [11.47, 3.27, 1.71], [0.11, 8.01, 1.83], [10.27, 6.04, 4.83], [5.62, 2.88, 6.92], [5.8, 6.33, 10.75], [8.18, 8.51, 8.33], [10.66, 10.52, 7.58], [4.76, 2.47, 4.37], [0.92, 0.88, 1.11], [3.28, 3.67, 7.86], [2.05, 2.41, 2.88], [7.17, 5.63, 1.29], [7.25, 3.38, 4.98], [9.26, 1.73, 4.22], [6.35, 1.26, 0.28], [2.4, 8.19, 2.95], [0.8, 7.59, 5.11], [4.44, 3.3, 1.48], [10.37, 10.07, 4.98], [10.34, 3.43, 6.41], [10.45, 7.63, 6.91], [8.43, 9.04, 2.6], [8.33, 5.55, 10.4], [9.05, 10.83, 0.76], [2.79, 9.96, 8.86], [0.02, 10.89, 10.81], [4.57, 10.71, 5.86], [6.65, 3.78, 11.04], [6.71, 1.74, 9.32], [4.73, 0.07, 9.22], [2.65, 11.58, 10.91], [3.69, 4.9, 10.93], [9.81, 6.28, 2.19], [4.55, 5.12, 6.11], [7.86, 6.47, 3.94], [7.88, 5.71, 7.2], [5.35, 4.87, 8.7], [2.18, 7.46, 0.31], [1.99, 3.11, 5.56]], "Si": [[6.05, 2.31, 10.7], [11.35, 10.72, 6.13], [4.57, 5.76, 9.84], [4.78, 6.56, 5.34], [8.56, 9.31, 0.99], [2.03, 7.12, 4.14], [3.67, 10.68, 10.0], [6.31, 0.19, 8.96], [1.65, 8.4, 1.5], [7.01, 5.35, 11.3], [11.29, 6.7, 5.9], [6.14, 11.06, 5.94], [4.73, 4.15, 7.39], [2.19, 2.71, 7.13], [3.67, 3.42, 0.04], [11.31, 4.19, 7.46], [1.3, 11.2, 0.15], [9.26, 5.79, 3.61], [10.58, 7.16, 1.07], [5.99, 2.44, 5.4], [1.24, 2.41, 1.48], [8.22, 2.89, 3.78]]}}, "density": {"method": "The volume that VASP's r²SCAN+rVV10 gave after the learned potential's quench.", "known_error": "It was 4% from the measured density (root mean square) in 45 oxide glasses and dense films.", "g_per_cm3": 4.9}, "thermal_conductivity": {"method": "Calculated by the harmonic theory of Allen and Feldman, in r²SCAN+rVV10 without spin, by our plane-wave PAW DFT code. That relaxed the cell's atoms again at its volume, to 0.003 eV/Å, and found its force constants by perturbation theory, at 500 eV and Γ. They were interpolated to 4×4×4 wavevectors, with the long-ranged forces of the Born charges. A mode's diffusivity sums its couplings to the others by the heat flux, and we gave that sum's delta function a Gaussian's standard deviation of 1.2 meV, which is four spacings of the lower half of the modes. The modes have Bose–Einstein statistics, and the structure is frozen at every temperature. Anharmonicity, the long free paths of sound waves, any electrons' heat and a film's interfaces are left out.", "known_error": "It usually reads low, and it failed its check on films. For about 55 bulk oxide glasses at room temperature, it gave a median 0.8 of the measured value, and 0.65 to 1.1 for eight in ten. About a quarter of those were measured as diffusivities, which we multiplied by our own heat capacities. For 19 oxide and nitride films the median was 0.8 too, but that range was 0.5 to 1.6, and it predicted the changes between one laboratory's films no better than assuming none. In–Zn and In–Ga–Zn oxides read 0.45 to 0.75, and no oxide of Hf or Zr could be checked. Other temperatures are nearly unchecked, and the cold values can be much lower still, as Si₃N₄'s was at 100 K.", "at_300_k_w_per_m_k": 0.477, "along_x_y_and_z_at_300_k_w_per_m_k": [0.531, 0.45, 0.449], "by_temperature_w_per_m_k": {"100 K": 0.272, "150 K": 0.347, "200 K": 0.401, "250 K": 0.444, "300 K": 0.477, "400 K": 0.525, "500 K": 0.556, "600 K": 0.577}}, "dielectric_response": {"method": "Perturbation theory in r²SCAN+rVV10 by our DFT code, on a shifted 2×2×2 mesh, with the ions' part from the harmonic modes at Γ. One soft mode can dominate that part in a cell.", "known_error": "These weren't themselves checked against measurements. In 356 oxide cells both constants were a median 2% above those of a method in VASP, whose static constant erred by about 25% against measured oxides. That one was 1.6 to 1.8 times too high for five of nine films with much La or Zr, and only 0.4 to 0.6 of the four highest measured constants, those of Nb₂O₅, SrTa₂O₆, LaLuO₃ and a bismuth borate.", "electronic_dielectric_constant": 3.17, "static_dielectric_constant": 9.87, "mean_born_charges_e": {"Bi": 3.62, "O": -1.93, "Si": 3.39}}, "run_times": ["r²SCAN+rVV10 relaxation, perturbation theory with a field and Allen–Feldman sums in our DFT code (101 atoms): 621 s on 16 vCPUs (AMD EPYC)."]}